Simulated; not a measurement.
{"step": "SiH3Cl* → SiH3* + Cl*", "covered_by": "Si*, 14 in the cell, or 14.4 a nm²", "face": "CsCl-type RuSi(110)", "about": "Part of a network of reactions for the thermal atomic layer deposition of RuSi on itself. The slab was cut from the crystal at rev-vdW-DF2's lattice (a = 2.931 Å), and is 6.3 Å thick, with its lowest 50% of atoms held and Ru and Si outermost. In rev-vdW-DF2 it had the lowest surface energy of 8 endings of 5 low-index faces that aren't polar, each in its smallest cell, at chemical potentials midway between those of the film's equilibria with its two neighbouring solids. In rev-vdW-DF2's tests of this slab with Cl, CO and an adatom, a finer k-mesh than the energies' moved an energy of adsorption by up to 0.03 eV (1.5%), a wider cell (where the site was the same) by 0.02 eV (1.1%), and more held layers by 0.04 eV (2.2%), where the percentages are of those energies' mean size. The film is taken to be this form of the crystal, though it may grow in another, or be amorphous.", "method": "Plane-wave PAW DFT in our DFT code. rev-vdW-DF2 made the structures and vibrations, from starts that learned potentials proposed, and r²SCAN+rVV10, optB88-vdW and RPBE are single points on those structures. optB88-vdW is close kin to rev-vdW-DF2, so their agreement shows little. RPBE has no dispersion, so it binds large fragments too weakly, to the slab and to each other. A star marks what is adsorbed. Energies are electronic, with no zero-point energy unless they say so. PET-MAD ran with D3 dispersion. The slab is Ru32Si32, with its lowest 32 atoms held, in a cell of 0.97 nm² by 27.5 Å, with a dipole correction. Its k-mesh is 2×2 shifted for structures and 3×3 for energies, which are extrapolated from a Gaussian smearing of 0.2 eV. Each energy had a search for lower electronic states. rev-vdW-DF2's also tested for a magnet, and the other methods have spin only where it found one. In a bond or a structure the slab's atoms are marked (s) and the layer's (l), and z is from the slab's highest atom under the layer alone. Atoms count as bonded within 1.22 times the sum of their covalent radii plus 0.1 Å, and hollows of different stacking aren't told apart. Wavenumbers are with the slab held still, so by the reduced mass the stretch of a bond to one of its atoms is too low, by up to about half where that atom is much the lighter. The layer is held still too, so the stretch of a heavy atom's bond to one of its light atoms can be several times too low. The layer serves as the surface. Its atoms stay near their places in the lowest arrangement found in which all touch the slab, and none of the slab's moves by over about 1.8 Å. Each energy is taken against that layer alone. Whatever the equation names is added to the whole layer. Whether such a layer would form, or last at a process's temperature, isn't tested here. Each reactant and product is at its lowest found, in a cell of its own with the whole layer. But SiH3Cl* was sought by landing the free molecule, so a lower form may lie behind a barrier. A path may pass through such a form, and the values still count from the given one.", "the_layer_alone_in_rev-vdW-DF2": {"copies_by_their_bonds": {"Si to 1 Ru and 1 Si": 10, "Si to 2 Ru and 1 Si": 4}, "contacts_of_bonding_length_between_copies": {"Si–Si": 22}}, "search": "The learned potential PET-MAD began 18 scans and 40 guesses with the bonds half made, and refined the lowest. DFT tried 3 of its lowest paths, and a lower one may exist. Moves between sites are taken to be faster than the step.", "known_errors": ["Against 15 barriers of small molecules on Ru, Rh, Ir and NiAl, derived from measurements (three are those of functionals that match molecular beams, one of them RPBE), the mean absolute error was 0.41 eV (46% of the mean size) in rev-vdW-DF2, 0.50 (55%) in r²SCAN+rVV10, 0.35 (39%) in optB88-vdW and 0.16 (18%) in RPBE. On average rev-vdW-DF2 put the 7 from the gas 0.56 eV (77%) too low, the 5 splittings on the surface 0.29 eV (31%) too low and the 3 recombinations 0.28 eV (22%) too high. In rev-vdW-DF2, 29 differences between them of over 0.2 eV (0.87 on average) were 58% off, and 86% had the right sign. So rev-vdW-DF2 missed our pass mark (0.2 eV and 25%, with differences under 50% off and 85% right in sign). RPBE met it. Trends between faces are barely tested. No measured case had a halogen, a precursor or a large ligand, or was on Mo or a silicide.", "That check is of clean faces. Among spectators only two values were checked, water's binding among O on Ru and CO's barrier to burning among O on Rh (with 0.44 of a layer, against the measured 0.5), and the mean absolute error was 0.18 eV (20% of the mean size) in rev-vdW-DF2, 0.33 (37%) in r²SCAN+rVV10, 0.18 (21%) in optB88-vdW and 0.27 (30%) in RPBE. These are too few for a pass.", "A lower arrangement may exist. A fragment that is no step's reactant has seldom had such a start.", "Of 161 random states and tops on covered faces, a search twice as long from another seed found one lower by over 0.1 eV for 29 (18%), by 1.12 eV at most, and only a higher one for 25. It found one for 1 of the 2 that had none.", "In 14 random cases with no spin in the narrower cells, VASP's r²SCAN+rVV10 gave the saddles' heights over their two ends within 0.008 eV of this program's on average (1.0% of their mean size), and 0.04 eV at worst."], "outcome": "The top is a saddle that was converged on DFT's forces, with a negative curvature along its mode. DFT relaxations from its two sides gave the structures before and after it. Those could stop at 0.05 eV/Å, so either may be a shelf and no true minimum.", "top_above_the_reactants_eV": {"covered": {"rev-vdW-DF2": 0.85, "r²SCAN+rVV10": 0.95, "optB88-vdW": 0.9, "RPBE": 1.06, "range": "0.21 eV, 22% of their mean size (0.10 eV without RPBE)"}, "clean": {"rev-vdW-DF2": 0.8, "r²SCAN+rVV10": 0.87, "optB88-vdW": 0.83, "RPBE": 1.01}}, "top_above_the_free_molecule_eV": {"covered": {"rev-vdW-DF2": 0.53, "r²SCAN+rVV10": 0.63, "optB88-vdW": 0.51, "RPBE": 1.21, "range": "0.70 eV, 97% of their mean size (0.12 eV without RPBE)", "signs": "agree"}, "clean": {"rev-vdW-DF2": -0.89, "r²SCAN+rVV10": -1.03, "optB88-vdW": -0.66, "RPBE": 0.08}}, "top_above_the_products_eV": {"covered": {"rev-vdW-DF2": 1.41, "r²SCAN+rVV10": 1.43, "optB88-vdW": 1.55, "RPBE": 1.69, "range": "0.28 eV, 18% of their mean size (0.14 eV without RPBE)"}, "clean": {"rev-vdW-DF2": 0.46, "r²SCAN+rVV10": 0.44, "optB88-vdW": 0.54, "RPBE": 0.54}}, "reaction_energy_eV": {"covered": {"rev-vdW-DF2": -0.56, "r²SCAN+rVV10": -0.48, "optB88-vdW": -0.65, "RPBE": -0.63, "range": "0.17 eV, 29% of their mean size (0.17 eV without RPBE)", "signs": "agree"}, "clean": {"rev-vdW-DF2": 0.34, "r²SCAN+rVV10": 0.43, "optB88-vdW": 0.29, "RPBE": 0.48}}, "rise_of_the_top_from_the_clean_face_eV": {"rev-vdW-DF2": 1.42, "r²SCAN+rVV10": 1.66, "optB88-vdW": 1.18, "RPBE": 1.12, "range": "0.54 eV, 40% of their mean size (0.48 eV without RPBE)", "signs": "agree"}, "rates": {"about": "By transition-state theory, at kT/h over the highest in free energy of the top and the two sides, with no tunnelling, diffusion or count of equivalent paths. Where two fragments meet, a constant is per site, and is to be multiplied by both coverages. The adsorbate's atoms vibrate harmonically on a rigid slab, with imaginary modes and those under 50 cm⁻¹ raised to that, which understates the entropy of what is loosely bound. They leave out the layer's own vibrations and the entropy of its arrangements.", "°C": [200, 300, 400], "forward": {"rev-vdW-DF2_zero_point_change_to_the_top_eV": -0.04, "rev-vdW-DF2_prefactor_over_the_top_at_300_°C_per_s": "5.9e+11", "log10_rate_constant_per_s": {"rev-vdW-DF2": [3.1, 4.6, 5.7], "r²SCAN+rVV10": [2.1, 3.8, 5.0], "optB88-vdW": [2.5, 4.2, 5.3], "RPBE": [0.8, 2.8, 4.1], "range": [2.3, 1.8, 1.6], "range_without_RPBE": [1.0, 0.8, 0.7]}}, "backward": {"rev-vdW-DF2_zero_point_change_to_the_top_eV": -0.01, "rev-vdW-DF2_prefactor_over_the_top_at_300_°C_per_s": "1.8e+12", "log10_rate_constant_per_s": {"rev-vdW-DF2": [-2.7, -0.1, 1.8], "r²SCAN+rVV10": [-2.9, -0.2, 1.6], "optB88-vdW": [-4.2, -1.3, 0.7], "RPBE": [-5.7, -2.5, -0.3], "range": [3.0, 2.4, 2.1], "range_without_RPBE": [1.5, 1.2, 1.1]}}, "from_the_gas": {"about": "Of an ideal gas that is trapped at every collision, and then either leaves or takes this step, on 15 sites a nm².", "collisions_per_site_and_s_at_10_Pa": [9900.0, 9000.0, 8300.0], "log10_chance_per_collision": {"rev-vdW-DF2": [-9.0, -7.9, -7.0], "r²SCAN+rVV10": [-10.0, -8.7, -7.8], "optB88-vdW": [-8.8, -7.7, -6.9], "RPBE": [-16.2, -13.8, -12.1], "range": [7.4, 6.1, 5.2], "range_without_RPBE": [1.2, 1.0, 0.9]}}}, "in_rev-vdW-DF2": {"apart": {"SiH3Cl*": "no bond to the slab", "Cl*": "Cl to 1 Si", "SiH3*": "Si to 1 Si"}, "along_the_path": {"before": {"eV_against_the_top_on_the_structures_mesh": -0.84, "parting_Si1–Cl5_Å": 2.08, "bonded": "no bond to the slab"}, "top": {"eV_against_the_top_on_the_structures_mesh": 0.0, "parting_Si1–Cl5_Å": 2.36, "bonded": "Si to 1 Si; Cl to 1 Si"}, "after": {"eV_against_the_top_on_the_structures_mesh": -0.92, "parting_Si1–Cl5_Å": 3.61, "bonded": "Si to 1 Si; Cl to 1 Si"}}, "at_the_top": {"bonds_to_the_slab_Å": {"Si1–Si(l)": [2.7], "Cl5–Si(l)": [2.51]}, "own_bonds_Å": {"Si1–H2": 1.52, "Si1–H3": 1.49, "Si1–H4": 1.5, "Si1–Cl5": 2.36}, "bader_charge_e": -0.28, "bader_charges_e": {"Si1": 2.3, "H2": -0.63, "H3": -0.64, "H4": -0.64, "Cl5": -0.67}, "work_function_eV": {"the_layer_alone": 4.31, "with_it": 4.63}, "wavenumbers_cm-1": "241i 53 62 78 146 184 247 505 626 834 856 1005 1990 2125 2159", "structure_Å": "Si1 0.00 0.00 4.99; H2 1.42 -0.46 4.73; H3 -0.92 -1.16 4.88; H4 0.09 0.46 6.41; Cl5 -1.55 1.77 4.73; Si(l) 0.27 0.29 2.31; Si(l) -1.95 1.23 2.32"}}, "notes": ["SiH3Cl* is bound differently on the clean face (Si to 2 Ru; H to 1 Ru (×2)), so the two faces' values are of unlike states.", "SiH3Cl* is taken as it lands from the gas, with no full bond from its Si to the slab. A form with one may be much lower, and may be the one in which it lands on another face.", "The two faces' tops are bound in unlike ways, so their difference includes a change of path.", "In RPBE the reactant lies above the free molecule at this structure, so barriers and rates from that state mean little there."], "doubts": ["Some of these results are doubtful; see the notes after them."], "notes_on_the_results": {"doubts": ["In rev-vdW-DF2 1 of 2 starts of SiH3Cl* on the clean face didn't stay as they were. The lowest of those became SiH2Cl* + H*, 0.56 eV above the given state, which may be short-lived.", "On PET-MAD 25 of 40 starts of SiH3Cl* on the clean face broke up, so it may split as it lands. Its state is only the lowest that stayed whole.", "Cl* moves an atom of the slab or the layer by 0.82 Å, so it doesn't simply lie on the face as that was cut.", "SiH3* moves distant atoms of the slab or the layer by up to 1.03 Å, so its energy may include a change of the face itself."]}, "run_times": ["a search for a fragment's layers with the learned potential PET-MAD (84 atoms): 1,604 s on 16 vCPUs (AMD EPYC).", "anneals by molecular dynamics, and relaxations with a learned potential, and not DFT (78 atoms): 102 s on one shared H100.", "relaxations with a learned potential, and not DFT (78 atoms): 2 s on one shared H100.", "rev-vdW-DF2 relaxation of a slab in our DFT code, 5 runs (78 atoms): 53 to 91 s each on 16 vCPUs (AMD EPYC, Intel Xeon).", "rev-vdW-DF2 single point on a slab in our DFT code, with a search for lower electronic states, 4 runs (78 to 83 atoms): 35 to 256 s each on 16 vCPUs (AMD EPYC, Intel Xeon).", "a search for a fragment's poses with the learned potential PET-MAD (83 atoms): 165 s on 16 vCPUs (AMD EPYC).", "a search for a step's saddles with the learned potential PET-MAD (83 atoms): 1,816 s on 16 vCPUs (Intel Xeon).", "rev-vdW-DF2 search for a saddle and its ends in our DFT code, with the learned potential PET-MAD choosing the steps (83 atoms): 1,953 s on 16 vCPUs (Intel Xeon).", "r²SCAN+rVV10 single point on a slab in our DFT code, with a search for lower electronic states, 2 runs (78 to 83 atoms): 99 to 134 s each on 16 vCPUs (AMD EPYC, Intel Xeon).", "optB88-vdW single point on a slab in our DFT code, with a search for lower electronic states, 2 runs (78 to 83 atoms): 30 to 77 s each on 16 vCPUs (AMD EPYC, Intel Xeon).", "RPBE single point on a slab in our DFT code, with a search for lower electronic states, 2 runs (78 to 83 atoms): 29 to 33 s each on 16 vCPUs (AMD EPYC).", "rev-vdW-DF2 force constants of an adsorbate by finite differences in our DFT code (83 atoms): 376 s on 16 vCPUs (AMD EPYC)."]}